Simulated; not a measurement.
{"defect": "a vacancy of N", "place": "in the electrode's outer plane at interface 1", "stack": "amorphous Al₂O₃ between TaN(001) electrodes", "series": ["The electrode's outermost N site at interface 1, in a stack of amorphous Al₂O₃ between TaN(001) electrodes, by what takes it", "A vacancy of N, in a stack of amorphous Al₂O₃ between TaN(001) electrodes, by its depth"], "model": "The clean cell has 315 atoms and an area of 126 Å², with sides of 11.2 and 11.2 Å. It repeats the electrode and the oxide with no vacuum, so it's a shorted capacitor with two interfaces, whose outer planes of metal are 17.7 Å apart. The electrode is 5 atomic planes of stoichiometric rock-salt TaN(001). It has r²SCAN's lattice. The oxide has its exact formula, with no further oxygen for the electrode. So thin a glass lies partly in layers along the electrodes. The learned potential PET-MAD melted the oxide and cooled it over 19 ps to its bulk's density, with springs that kept the electrode whole and the layers from mixing. r²SCAN took one of 2 such stacks, in which less space charge was frozen than in the lowest, tried 14 local disturbances on it (none of the last round lowered it by over 0.06 eV), and relaxed its atoms and period. It is one model, and a real interface has many structures. A barrier comes from a straight line through the oxide's inner potentials, extended towards the metal, though in a glass they can bend. ", "method": "Plane-wave PAW DFT, with waves that fade out about a cutoff of 510 eV and end at 561, a shifted 2×2×1 k-mesh and 0.2 eV of Gaussian smearing, extrapolated to none. The meta-GGA r²SCAN relaxed all the atoms. The screened hybrid HSE06, the meta-GGA LAK and the GGA PBEsol are single points on its structures. Each functional's last run had a search for lower electronic states, and a free spin unless a note says otherwise. A hybrid gives the oxide the widest gap of these, and is the least suited to the metal. The learned potential PET-MAD relaxed 16 starts at this site. r²SCAN relaxed 1 of the resulting forms. Before r²SCAN's lowest form was chosen, another learned potential relaxed 64 distortions of the best so far, and r²SCAN relaxed 1 of the new forms that it gave. The lattice is the clean stack's. Every formation energy includes r²SCAN's step to a 4×4×1 mesh, which is +0.04 eV. The oxide's band edges are its bulk's in the same functional, lined up by the potential at its inner atoms. A glass's lie in the tails of its bands. The cell is neutral, so any charge on the defect comes from the electrodes, whose Fermi level sets it. Every value is for this cell's 8.0 × 10¹³ defects per cm², with no correction to a lone defect. Inside the oxide that density favours smaller charges, lowers a positive defect's levels and raises a negative one's. No value has vibrations or temperature.", "known_errors": "Against 10 measured barriers for electrons, in stacks with stoichiometric interfaces, HSE06 was 1.34 eV off on average (42% of their size), mostly too low. That failed our check, as it did no better between like cases than predicting no change. Against 8 measured barriers for electrons, in stacks with oxidised interfaces, HSE06 was 0.80 eV off on average (25% of their size), mostly too low. That failed our check, as it did no better between like cases than predicting no change. A defect's shift of the barrier had the measured sign in 9 of 9 cases in HSE06, as a median over sites, though 7 of those medians were under 0.1 eV. No formation energy or size of a shift was checked. Where this model's barriers differ from a real gate's, a defect inside the oxide can take another charge there, and its energy differs by about its charge times that. In r²SCAN, doubling the cell's area (at one k-point) lowered the formation energies of charged defects inside the oxide by 0.07 to 0.21 eV in HfO₂ (four cases, averaging 3.5% of their mean size) and by 0.4 to 0.5 eV in SiO₂ (three, 23%). It moved two in amorphous Al₂O₃ by −0.1 and +0.7 eV, the second of which had rebuilt the small cell's glass, and two at an interface by up to 0.06 eV. A harder search, from other random starts, agreed within 0.02 eV in 22 of 23 sampled cases, and lowered one O vacancy in a glass by 1.4 eV (23%). Both used only PET-MAD. Further starts from another learned potential lowered 5 of 50 cases by over 0.1 eV, by a median of 0.4 eV (19%) and up to 4.8, and the method says whether this case had those. No search annealed, so a lower form can still be missed, above all in a glass.", "notes": ["In r²SCAN the bonding also changed over 5 Å from the defect (Al151–O295), which is particular to this model, and the bands' shifts include that dipole.", "The barrier's shift is this form's, and not the defect's in general. In r²SCAN another form is as low, within 0.01 eV, and at this cell's density shifts it by +0.18 eV instead of +0.02.", "The defect's forces on r²SCAN's structure reach 0.6 eV/Å in PBEsol, so a relaxation of its own would lower that energy.", "The clean oxide has filled states of its own in its gap, 1.7 eV under the Fermi level in r²SCAN.", "In LAK the program warned that some Bader basins are unstable, as they can be in a metal, so those atoms' charges are less sure."], "conventions": "A formation energy exchanges atoms with N₂ molecules. Edges and peaks count from the Fermi level, and the near atoms' places from the defect, with z rising through the oxide from interface 1 to 2. The barrier runs from the Fermi level to the oxide's conduction edge. The bands' shift fades towards a far electrode because the two are shorted. The barrier's shift follows that of the bands back to the nearer interface, and a positive one raises the electrode's effective work function.", "the_site_in_the_clean_stack_in_r²SCAN": [{"atom": "N115", "bonds_angstrom": ["Al 1.94", "Ta 2.25", "Ta 2.26", "Ta 2.30", "Ta 2.30", "Ta 2.44"], "bader_charge": -1.96}], "formation_energy_eV": {"HSE06": 2.46, "LAK": 2.42, "r²SCAN": 2.79, "PBEsol": 2.93}, "shift_of_that_barrier_eV": {"HSE06": 0.03, "LAK": 0.03, "r²SCAN": 0.02, "PBEsol": 0.01}, "agreement_of_the_functionals": {"formation_energy": "the same sign in all, with a spread of 0.51 eV, or 19% of its mean size", "shift_of_the_barrier": "within 0.02 eV of zero in some, with a spread of 0.02 eV"}, "relaxed_structure": {"r²SCAN": {"bonds_angstrom": {"Al267": {"O266": 1.85, "O209": 1.98, "O306": 2.01, "O159": 2.07, "O304": 2.16}, "Ta119": {"N114": 2.17, "N85": 2.18, "O304": 2.23, "N108": 2.26, "N127": 2.29}, "Ta126": {"N114": 2.15, "N92": 2.16, "O159": 2.2, "N122": 2.23, "N106": 2.31, "Ta97": 2.78}, "Ta130": {"N105": 2.21, "N127": 2.24, "O306": 2.27, "N103": 2.29, "N111": 2.39}, "Ta97": {"N103": 2.16, "N79": 2.24, "N92": 2.28, "N63": 2.29, "N85": 2.31, "Ta126": 2.78}, "Ta109": {"N105": 2.13, "O209": 2.16, "N79": 2.21, "N106": 2.29, "N107": 2.59}}, "distances_across_the_vacancy_angstrom": {"Ta126–Ta97": {"now": 2.78, "clean": 2.93}, "Ta119–Ta97": {"now": 2.9, "clean": 2.93}, "Ta119–Ta130": {"now": 2.9, "clean": 3.08}, "Al267–Ta126": {"now": 2.88, "clean": 3.1}, "Ta119–Ta126": {"now": 2.78, "clean": 3.13}, "Al267–Ta119": {"now": 2.87, "clean": 3.15}}, "new_bonds_between_host_atoms_angstrom": {"Al151–O295": 2.25}, "largest_move_of_a_host_atom_angstrom": {"within 5 Å": 0.26, "beyond": 0.22}, "near_atoms_angstrom": {"Al267": [0.09, -0.1, 1.92], "Ta126": [0.5, -1.94, -0.25], "Ta130": [-0.34, 2.02, -0.13], "Ta119": [2.04, -0.12], "Ta97": [0.03, 0.02, -2.18], "Ta109": [-2.3, -0.33, -0.19], "O209": [-1.81, -0.65, 1.89], "O306": [-0.01, 1.89, 2.11], "O159": [0.28, -2.16, 1.92], "O304": [2.15, 0.51, 2.1], "N106": [-1.73, -2.54, -0.08], "N105": [-2.52, 1.77, 0.16], "N114": [2.64, -1.71, -0.24], "N127": [1.8, 2.63, 0.14], "N103": [-0.57, 2.08, -2.4], "N79": [-2.15, -0.48, -2.38], "N85": [2.26, 0.62, -2.27], "N92": [-2.23, -2.39], "O266": [-0.26, -0.03, 3.74], "N122": [0.89, -4.12, -0.05], "N108": [4.24, 0.87, 0.05], "N111": [-0.94, 4.31, 0.14], "N63": [-0.05, 0.06, -4.47], "N107": [-4.65, -0.91, 0.72]}}}, "electrons": {"HSE06": {"oxide_edges_nearest_the_defect_in_the_clean_stack_eV": {"valence": -4.77}, "bader_charges": {"Al267": 2.15, "Ta119": 1.51, "Ta126": 1.6, "Ta130": 1.44, "Ta97": 1.42, "Ta109": 1.44}, "their_changes_from_the_clean_stack": {"Al267": -0.42, "Ta119": -0.34, "Ta126": -0.43, "Ta130": -0.41, "Ta97": -0.27, "Ta109": -0.43}, "spin_on_the_near_atoms_muB": 0.0, "shift_of_the_oxide's_bands_eV_by_distance_from_that_interface": {"4 Å": 0.09, "7 Å": 0.02, "9 Å": 0.03, "11 Å": 0.04, "14 Å": 0.03}}, "LAK": {"oxide_edges_nearest_the_defect_in_the_clean_stack_eV": {"valence": -4.11}, "bader_charges": {"Al267": 2.11, "Ta119": 1.57, "Ta126": 1.65, "Ta130": 1.47, "Ta97": 1.48, "Ta109": 1.47}, "their_changes_from_the_clean_stack": {"Al267": -0.47, "Ta119": -0.34, "Ta126": -0.45, "Ta130": -0.42, "Ta97": -0.29, "Ta109": -0.42}, "spin_on_the_near_atoms_muB": 0.0, "shift_of_the_oxide's_bands_eV_by_distance_from_that_interface": {"4 Å": 0.1, "7 Å": 0.02, "9 Å": 0.03, "11 Å": 0.03, "14 Å": 0.02}}, "r²SCAN": {"oxide_edges_nearest_the_defect_in_the_clean_stack_eV": {"valence": -3.94}, "bader_charges": {"Al267": 2.15, "Ta119": 1.49, "Ta126": 1.58, "Ta130": 1.41, "Ta97": 1.41, "Ta109": 1.42}, "their_changes_from_the_clean_stack": {"Al267": -0.43, "Ta119": -0.34, "Ta126": -0.42, "Ta130": -0.41, "Ta97": -0.27, "Ta109": -0.42}, "spin_on_the_near_atoms_muB": 0.0, "shift_of_the_oxide's_bands_eV_by_distance_from_that_interface": {"4 Å": 0.08, "7 Å": 0.02, "9 Å": 0.03, "11 Å": 0.03, "14 Å": 0.03}}, "PBEsol": {"oxide_edges_nearest_the_defect_in_the_clean_stack_eV": {"valence": -3.54, "conduction": 0.08}, "bader_charges": {"Al267": 2.09, "Ta119": 1.41, "Ta126": 1.5, "Ta130": 1.34, "Ta97": 1.34, "Ta109": 1.36}, "their_changes_from_the_clean_stack": {"Al267": -0.42, "Ta119": -0.32, "Ta126": -0.38, "Ta130": -0.38, "Ta97": -0.26, "Ta109": -0.39}, "spin_on_the_near_atoms_muB": 0.0, "shift_of_the_oxide's_bands_eV_by_distance_from_that_interface": {"4 Å": 0.08, "7 Å": 0.01, "9 Å": 0.02, "11 Å": 0.03, "14 Å": 0.03}}}, "run_times": ["search of the defect's forms with the learned potential PET-MAD (314 atoms): 228 s on 16 vCPUs (Intel Xeon).", "relaxation with r²SCAN, 3 runs (314 to 315 atoms): 122 to 1,636 s each on 16 vCPUs (AMD EPYC, AMD EPYC 9755, Intel Xeon 6975P-C).", "single point with r²SCAN, 3 runs (314 to 315 atoms): 349 to 1,667 s each on 32 vCPUs (AMD EPYC, AMD EPYC 9755).", "relaxations with a learned potential, and not DFT (314 atoms): 14 s on one shared H100.", "single point with r²SCAN (314 atoms): 19 s on one H100.", "single point with HSE06 (315 atoms): 207 s on one H200.", "single point with HSE06 (314 atoms): 226 s on one H100.", "single point with LAK (315 atoms): 772 s on 32 vCPUs (AMD EPYC).", "single point with LAK (314 atoms): 48 s on one H100.", "single point with PBEsol (315 atoms): 414 s on 32 vCPUs (AMD EPYC).", "single point with PBEsol (314 atoms): 29 s on one H100."]}